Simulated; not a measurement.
{"formula": "Sc3In", "space_group": "P6_3/mmc", "property": "relaxed structure and ground state", "method": {"name": "SCAN", "program": "VASP 6.6.1", "in_general": "The crystal is relaxed with density functional theory in VASP, a plane-wave PAW code, using SCAN, a meta-GGA functional, with spin. DFT starts from a learned potential's guess (PET-MAD or PET-OMat) where that lies near the starting structure, and from the starting structure too where the guess goes far. A few collinear magnetic orders are tried wherever a moment survives, and the relaxation keeps the starting symmetry unless such an order lowers it. All this is at 0 K, for perfectly ordered crystals, without zero-point energy, spin–orbit coupling, a Hubbard U or long-range dispersion forces. VASP gives the energies, forces and stresses, and our own optimiser moves the atoms and the cell, with the stress corrected for the finite cutoff."}, "values": {"volume_Å3_per_atom": 22.9, "density_g_per_cm3": 4.53, "formation_energy_eV_per_atom": -0.406, "band_gap_eV": 0.0, "magnetic_order": "ferromagnetic", "net_spin_moment_μB_per_formula_unit": 1.73, "largest_atomic_spin_moment_μB": 0.41}, "structure": {"cell": {"a": 6.37, "c": 5.212}, "sites": [["Sc", "6h", 0.8307, 0.6614, 0.25], ["In", "2c", "1/3", "2/3", 0.25]], "relaxed_in": "SCAN", "starting_structure": "a measured one from the Crystallography Open Database", "before_relaxation": {"space_group": "P6_3/mmc", "cell": {"a": 6.421, "c": 5.183}, "sites": [["Sc", "6h", 0.833, 0.666, 0.25], ["In", "2c", "1/3", "2/3", 0.25]]}}, "measured": ["Measured at an unlisted temperature: a = 6.421 Å and c = 5.183 Å (Compton and Matthias, Acta Crystallographica 15, 94, 1962; COD 2310365). The relaxed volume is 1.0% smaller. In the measured cell, the relaxed fractional coordinates put every atom within 0.03 Å of its measured place."], "notes_on_the_results": {"notes": ["Relaxed Sc₃In: space group P6_3/mmc, 8 atoms in the primitive cell, 22.90 Å³ per atom, 4.53 g/cm³", "Neighbours: Sc has 8 Sc (2 at 3.13, 4 at 3.21 and 2 at 3.24 Å) and 4 In (2 at 3.17 and 2 at 3.19 Å) [anticuboctahedron]. In has 12 Sc (6 at 3.17 and 6 at 3.19 Å) [anticuboctahedron].", "Formation energy: −0.406 eV per atom, from hcp Sc (space group P6_3/mmc, ferromagnetic in SCAN, unlike the real metal) and tetragonal In (space group I4/mmm).", "Magnetism: ferromagnetic, with a net moment of 1.73 μB per formula unit (μ₀M = 0.221 T). The moments within atomic spheres, whose radii are about 0.4 of each atom's shortest bond and so grow with it, are Sc 0.41 μB.", "This is the lowest state found from 11 collinear starts. On the structure relaxed from parallel spins, rougher runs with fewer k-points give the states these energies in meV per Sc, by the share of Sc–Sc pairs that are opposed: parallel, 0; 1/3 at 3.21 Å and 1/3 at 4.48 Å, +5.8; half at 3.21 Å and half at 4.48 Å (0.3 μB on Sc), +8.2; none at 3.21 Å and half at 4.48 Å (0.3 μB on only 2/3 of the Sc), +13.3. With each relaxed and with the full k-points, the best other state lies 7.6 meV per Sc higher. The list leaves out further states, from +19.2 up.", "Band gap (SCAN): none, so it is a metal. The density of states at the Fermi level, averaged over about 0.1 eV, is 0.87 per eV per atom. Its spin polarisation is 59%, in favour of the majority spin."]}, "run_times": {"this_calculation": ["VASP, SCAN single point, 8 runs (8 atoms, light settings): from 6.0 min (36 k-points, spin-polarised) to 19 min (150 k-points, spin-polarised) on 4 vCPUs (AMD EPYC), summing to 1.8 h.", "VASP, SCAN single point, 8 runs (spin-polarised): from 10 min (8 atoms, 392 k-points) to 63 min (16 atoms, 192 k-points) on 16 vCPUs (AMD EPYC), summing to 3.4 h.", "The learned potential PET-OMat, finite-difference Hessian to precondition DFT's relaxation, 2 runs: 9 s (8 atoms) and 9 s (16 atoms) on 4 vCPUs (AMD EPYC).", "VASP, SCAN relaxation, 2 runs (spin-polarised, 4 steps): 12 min (8 atoms, 150 k-points) and 59 min (16 atoms, 60 k-points) on 16 vCPUs.", "VASP, SCAN single point with band energies (8 atoms, 384 k-points, bands at 84 k-points, spin-polarised): 20 min on 16 vCPUs (Intel Xeon).", "Together these used 87 vCPU-hours."]}}